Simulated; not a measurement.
{"formula": "PbBeSiO4", "space_group": "Cm", "property": "spin–orbit splittings at the band edges", "method": {"name": "r²SCAN with spin–orbit coupling", "program": "dft", "known_error": "In our tests on 11 semiconductors with no atom heavier than tellurium, r²SCAN's split-off energies were typically 5% under the measured ones (in Carrier and Wei, arXiv:cond-mat/0403409), while its gaps are usually too narrow, and its spin splittings have had only one test against measurement (Sakano et al., arXiv:1205.3005)."}, "notes": ["The bands, and so the gap, were made self-consistent with spin–orbit coupling, with no atom moved.", "Coordinates of k are in the reciprocal axes of the conventional cell.", "The remaining notes are on the crystal's structure and ground state.", "The gap in r²SCAN is typically 20 to 30% too narrow, by our tests.", "With spin–orbit coupling a gap in r²SCAN is usually too narrow, so it needn't be nearer the real one than the gap without."], "caution": "The crystal's structure or ground state is in some doubt; see the notes after the results.", "structure": {"cell": {"a": 8.51, "b": 5.195, "c": 4.833, "beta": 123.51}, "sites": [["Pb", "2a", 0, 0, 0], ["Be", "2a", 0.2539, 0, 0.73], ["Si", "2a", 0.501, 0, 0.4768], ["O", "2a", 0.3035, 0, 0.1064], ["O", "2a", 0.4515, 0, 0.7567], ["O", "4b", 0.1215, 0.2442, 0.5128]], "relaxed_in": "r²SCAN", "starting_structure": "a calculated one, made by putting other elements into a structure from the Materials Project or the Crystallography Open Database and relaxing it with the learned potential PET-OMat"}, "values": {"r²SCAN_gap_without_the_coupling_eV": 4.49, "r²SCAN_gap_with_the_coupling_eV": 4.07, "valence_top_at": "near k = (0.3, 0.51, 0.04)", "conduction_bottom_at": "near k = (0.36, 0, −0.44)", "valence_spin_splitting_meV": 9, "valence_spin_splitting_coefficient_α_eV_Å": 0.2, "conduction_spin_splitting_meV": 420}, "ground_state": {"method": "r²SCAN", "program": "dft", "energy_above_hull_meV_per_atom": 15, "magnetic_order": "none"}, "notes_on_the_results": {"notes": ["Without the coupling, neither edge is a threefold level that lies clear of the other bands, so no split-off energy is given.", "Spins at the valence edge: the band's two branches lie 8.8 meV apart. The edge lies 0.152 Å⁻¹ from the zone-boundary point k = (0.5, 0.5, 0), where time reversal makes them meet, and 4.2 meV higher than the band there. Near that point they part by 2αk, with a linear coefficient α of 0.20 eV Å roughly along [1 3 2] and next to nothing across it. The edge was found in a direction in which α is under 0.05 eV Å. The spins keep mostly to one axis, roughly along [1 1 −3]. Their component along it makes up 98% of their squared length, with each direction of k weighted by its splitting squared. The points that are equivalent to it, or nearly, have other axes, and over them all the share is 94%. Rashba's pattern makes up 46% of the spins' squared length, with the same weights.", "Spins at the conduction edge: the band's two branches lie 424 meV apart, with their spins along [0 1 0]. The edge is a valley away from the k-points at which time reversal makes them meet, so it has no linear coefficient. Of such points the band comes nearest to the edge at the zone-boundary point k = (1, 0, −0.5), 97 meV higher, near which its branches part by 2αk, with α of 0.90 eV Å roughly along [1 0 2], 0.29 along [0 1 0], and next to nothing at right angles to both.", "The remaining notes are on the crystal's structure and ground state.", "The crystal lies 15 meV per atom above another structure of this formula, one from our own calculations in space group Cc."]}, "run_times": {"this_property": ["r²SCAN+SOC single point with band energies (7 atoms, 105 k-points, with a search for the band edges over many further k-points): 7 s on 16 vCPUs (AMD EPYC)."]}}